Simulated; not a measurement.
{"formula": "NiI2", "space_group": "R-3m", "property": "an error bar on a formation energy", "method": {"name": "BEEF-vdW's ensemble, starting from the crystal as relaxed in r²SCAN+U+rVV10 (U = 2.4 eV on Ni)", "program": "VASP 6.6.1", "settings": {"compare": "elements"}, "run_in": "BEEF-vdW", "as_run": ["Energies in BEEF-vdW, by VASP. Each spread is one standard deviation over its ensemble of functionals, with the structures and densities held.", "The crystal was relaxed again in BEEF-vdW, from its ground state's magnetic order, and its volume grew by 8.7%."], "by_quantity": ["formation energy: BEEF-vdW, with its ensemble's spread"], "in_general": "The crystal, its elements and competing phases are relaxed in BEEF-vdW, a trained functional with an ensemble of variants (Wellendorff et al., 2012). Of our 124 nonmagnetic compounds, 65% had a measured enthalpy within one spread. BEEF-vdW's formation enthalpies were 0.18 eV per atom too shallow for insulators, 0.12 for carbides, nitrides and borides, and about right for intermetallics. The spread misses errors that all variants share, as in NiO. VASP gives the energies, their parts, forces and stresses, and ASE makes the ensemble's members from the parts. Our own scripts step the structures to their minima, take differences between phases, and work out the members' spread and shares."}, "notes": ["Energies in BEEF-vdW, by VASP. Each spread is one standard deviation over its ensemble of functionals, with the structures and densities held.", "It wasn't set against any competing phase.", "BEEF-vdW is run without the Hubbard U that the ground state had on Ni, so a partly filled shell's gap may shrink or close.", "All the ensemble's functionals are GGAs, so its spread leaves out what a U or exact exchange would do to d or f electrons with moments. Our 124 test compounds had no moments."], "caution": "Some of these results are doubtful; see the notes after them.", "structure": {"cell": {"a": 3.948, "c": 19.915}, "sites": [["Ni", "3a", 0, 0, 0], ["I", "6c", 0, 0, 0.2555]], "relaxed_in": "r²SCAN+U+rVV10 (U = 2.4 eV on Ni)", "starting_structure": "a calculated one from the Materials Project"}, "values": {"formation_energy_in_BEEF-vdW_in_eV_per_atom": "-0.144 (relaxed again to a volume 9% larger than its ground state's)", "spread_of_the_formation_energy_over_BEEF-vdW's_ensemble_in_eV_per_atom": "0.074 (relaxed again to a volume 9% larger than its ground state's)"}, "notes_on_the_results": {"notes": ["The crystal was relaxed again in BEEF-vdW, from its ground state's magnetic order, and its volume grew by 8.7%.", "Formation energy: −0.144 eV per atom, with a spread of 0.074, from ferromagnetic fcc Ni (space group Fm-3m) and solid I₂ (space group Cmce).", "In BEEF-vdW the crystal relaxed again to a volume 9% larger than its ground state's. So a difference from a value for the ground state's structure may be partly the structure's."], "on_the_method": {"uncertainty_of_the_calculation": {"formation energy": "0.07 eV per atom"}}}, "run_times": {"this_calculation": ["VASP, BEEF-vdW single point, 2 runs (6 atoms, spin-polarised): 38 s (49 k-points, light settings) and 80 s (128 k-points) on 16 vCPUs (AMD EPYC).", "The learned potential PET-OMat, finite-difference Hessian to precondition DFT's relaxation, 2 runs (6 atoms): 8 to 12 s each on 4 vCPUs (AMD EPYC).", "VASP, BEEF-vdW relaxation, 2 runs (6 atoms, spin-polarised): 3.9 min (121 k-points, 3 steps) and 4.6 min (64 k-points, 4 steps) on 16 vCPUs (AMD EPYC).", "VASP, BEEF-vdW single point with its error ensemble, 3 runs: from 27 s (4 atoms, 108 k-points) to 2.1 min (6 atoms, 121 k-points, spin-polarised) on 16 vCPUs (AMD EPYC), summing to 3.2 min.", "Together these used 3.7 vCPU-hours."]}}